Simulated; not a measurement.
{"formula": "Hf2ZrPt4Sb4", "space_group": "I-42m", "property": "elastic stiffness", "method": {"name": "r²SCAN, from the stresses under strains of about 1% with the atoms relaxed, at 0 K", "program": "dft", "known_error": "In our tests of r²SCAN on semiconductors and insulators without moments, the bulk modulus was typically 6% from the measured one (167 crystals), and the shear modulus 4%, mostly too high (57)."}, "notes": ["The constants are the independent ones, in Voigt's notation, with x along a and y in the plane of a and b.", "The first three moduli are a polycrystal's, as Hill's means of Reuss's and Voigt's bounds, and they give the sound speeds and the Debye temperature. The hydrostatic bulk modulus is a single crystal's, in the limit of zero pressure. The minimum conductivity is Cahill's estimate of what vibrations alone would carry in the same solid fully disordered, at high temperature, and isn't the crystal's.", "An elastically stable crystal can still have unstable vibrations.", "The values leave out spin–orbit coupling.", "The remaining notes are on the crystal's structure and ground state.", "The gap in r²SCAN is typically 20 to 30% too narrow, by our tests.", "With spin–orbit coupling a gap in r²SCAN is usually too narrow, so it needn't be nearer the real one than the gap without."], "structure": {"cell": {"a": 6.371, "c": 12.482}, "sites": [["Hf", "4d", 0, 0.5, 0.25], ["Zr", "2a", 0, 0, 0], ["Pt", "8i", 0.2358, 0.2358, 0.1321], ["Sb", "4c", 0, 0.5, 0], ["Sb", "4e", 0, 0, 0.2662]], "relaxed_in": "r²SCAN", "starting_structure": "a calculated one from the Open Quantum Materials Database"}, "values": {"bulk_modulus_GPa": 126, "shear_modulus_GPa": 53.5, "young_modulus_GPa": 141, "poisson_ratio": 0.31, "elastically_stable": true, "elastic_constants_GPa": {"C11": 185, "C12": 98.5, "C13": 96.5, "C33": 181, "C44": 59.7, "C66": 66.2}, "density_g_per_cm3": 11.2, "hydrostatic_bulk_modulus_GPa": 126, "bulk_modulus_bounds_GPa": [126, 126], "shear_modulus_bounds_GPa": [52.7, 54.4], "universal_anisotropy_index": 0.16, "bulk_over_shear_modulus": 2.35, "young_moduli_along_x_y_z_GPa": [117, 117, 116], "linear_compressibilities_along_x_y_z_per_TPa": [2.59, 2.59, 2.75], "longitudinal_sound_speed_km_per_s": 4.19, "transverse_sound_speed_km_per_s": 2.18, "mean_sound_speed_km_per_s": 2.44, "debye_temperature_K": 255, "minimum_lattice_thermal_conductivity_W_per_m_K": 0.59}, "ground_state": {"method": "r²SCAN", "program": "dft", "energy_above_hull_meV_per_atom": 0, "magnetic_order": "none"}, "run_times": {"this_property": ["r²SCAN relaxation in a fixed cell for the elastic constants, 2 runs (11 atoms, 75 k-points): 24 s (5 steps) and 24 s (4 steps) on 16 vCPUs (AMD EPYC).", "r²SCAN relaxation in a fixed cell for the elastic constants, 3 runs (11 atoms, 75 k-points): from 25 s (2 steps) to 76 s (4 steps) on 4 vCPUs (AMD EPYC), summing to 2.8 min.", "Together these used 24 vCPU-minutes."]}}